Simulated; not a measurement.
{"formula": "LiYbW2O8", "space_group": "P2/c", "property": "relaxed structure and ground state", "method": {"name": "LDA", "program": "dft", "in_general": "The crystal is relaxed with density functional theory in a plane-wave PAW code, using LDA, the local density approximation, with spin. DFT starts from a learned potential's guess (PET-MAD or PET-OMat) where that lies near the starting structure, and from the starting structure too where the guess goes far. A few collinear magnetic orders are tried wherever a moment survives, and the relaxation keeps the starting symmetry unless such an order lowers it. All this is at 0 K, for perfectly ordered crystals, without zero-point energy, spin–orbit coupling, a Hubbard U or long-range dispersion forces.", "caveats": ["The ground state's runs didn't search the filling of the open d or f shell, so a state of lower energy, perhaps with a gap, may have been missed.", "Its PAW files were made for PBE, and in tests two programs' LDA formation energies typically differed by 0.01 eV per atom, and by 0.02 in oxides."]}, "notes": ["Yb's 4f electrons are in the valence. Functionals often place such levels poorly, and we haven't tested LDA on them."], "structure": {"cell": {"a": 4.902, "b": 5.755, "c": 10.719, "beta": 114.69}, "sites": [["Li", "2e", 0, 0.223, 0.25], ["Yb", "2f", 0.5, 0.8193, 0.25], ["W", "4g", 0.266, 0.3197, 0.0145], ["O", "4g", 0.1557, 0.3923, 0.5972], ["O", "4g", 0.2266, 0.1269, 0.1356], ["O", "4g", 0.281, 0.1268, 0.8869], ["O", "4g", 0.341, 0.4097, 0.388]], "relaxed_in": "LDA", "starting_structure": "a calculated one from the Materials Project", "before_relaxation": {"space_group": "P2/c", "cell": {"a": 5.073, "b": 6.027, "c": 11.146, "beta": 114.66}, "sites": [["Li", "2e", 0, 0.2273, 0.25], ["Yb", "2f", 0.5, 0.8395, 0.25], ["W", "4g", 0.2564, 0.3289, 0.0113], ["O", "4g", 0.1605, 0.3855, 0.5946], ["O", "4g", 0.2283, 0.1484, 0.1357], ["O", "4g", 0.2799, 0.1316, 0.8921], ["O", "4g", 0.3359, 0.4095, 0.3931]]}}, "values": {"volume_Å3_per_atom": 11.45, "density_g_per_cm3": 8.17, "formation_energy_eV_per_atom": -2.705, "band_gap_eV": 0.0, "magnetic_order": "ferromagnetic", "net_spin_moment_μB_per_formula_unit": 1.0, "largest_atomic_spin_moment_μB": 0.82}, "notes_on_the_results": {"notes": ["Relaxed LiYbW₂O₈: space group P2/c, 24 atoms in the primitive cell, 11.45 Å³ per atom, 8.17 g/cm³", "Neighbours: Li has 6 O (2 at 2.02, 2 at 2.04 and 2 at 2.53 Å) [LiO₆ octahedron, uneven bonds, angles 75 to 116°; 2 more O at 3.04 Å]. Yb has 6 O (4 at 2.17 and 2 at 2.25 Å) [YbO₆ octahedron, angles 76 to 112°]. W has 6 O at 1.78 to 2.19 Å [WO₆ octahedron, uneven bonds, angles 72 to 104°]. O1 has 2 W at 1.95 and 2.06 Å and 1 Yb at 2.17 Å. O2 has 1 W at 1.78 Å, 1 Li at 2.04 Å and 1 Yb at 2.25 Å. O3 has 1 W at 1.79 Å, 1 Yb at 2.17 Å and 1 Li at 2.53 Å. O4 has 2 W at 1.84 and 2.19 Å and 1 Li at 2.02 Å. The shortest W–W distance is 3.20 Å, Li–W 3.34 Å, Li–Yb 3.38 Å and Yb–W 3.57 Å.", "DFT ends in this structure both from the starting structure and from a learned potential's guess.", "Formation energy: −2.705 eV per atom, from bcc Li (space group Im-3m), fcc Yb (space group Fm-3m), bcc W (space group Im-3m) and O₂ molecules.", "Magnetism: ferromagnetic, with a net moment of 1.00 μB per formula unit (μ₀M = 0.085 T). The moments within atomic spheres, whose radii are about 0.4 of each atom's shortest bond and so grow with it, are Yb 0.82 μB.", "This is the lowest state found from 14 collinear starts. On the structure relaxed from parallel spins, rougher runs with fewer k-points give the states these energies in meV per Yb, by the share of Yb–Yb pairs that are opposed: parallel, 0; half at 4.90 Å, 3/8 at 5.75 Å and 1/4 at 5.93 Å, +9.6; none at 4.90 Å, all at 5.75 Å and all at 5.93 Å, +11.5; all at 4.90 Å, half at 5.75 Å and all at 5.93 Å, +13.3. With the full k-points, and relaxed only where that promised a gain, the best other state of short period lies 11.5 meV per Yb higher. An order that turns over less often, as with two layers up and two down, or unevenly, as with one spin in four, lies closer to parallel spins, at +9.6 meV per Yb with the full k-points, but isn't counted as the best other state. The list leaves out further states, from +14.0 up.", "Band gap (LDA): none, or under 0.05 eV. Its Fermi level lies less than 0.1 eV below a gap of about 3.0 eV, with 2 holes between them for every 24 atoms. The density of states at the Fermi level, averaged over about 0.1 eV, is 0.93 per eV per atom. Its spin polarisation is 100%, in favour of the minority spin. It is a half-metal: the majority spin has a gap of 3.44 eV, with the Fermi level 0.39 eV above the gap's lower edge."]}, "run_times": {"this_calculation": ["The learned potential PET-MAD, first guess at the structure, which DFT may not use (24 atoms): 14 s on 4 vCPUs (Intel Xeon).", "LDA single point, 3 runs (24 atoms): from 21 s (72 k-points, light settings) to 32 s (36 k-points, spin-polarised) on 4 vCPUs, summing to 85 s.", "LDA single point, 19 runs (spin-polarised): from 9 s (24 atoms, 72 k-points, light settings) to 2.9 min (96 atoms, 24 k-points, light settings) on 16 vCPUs, summing to 12 min.", "LDA single point (96 atoms, 108 k-points, spin-polarised): 9.4 min on 32 vCPUs (AMD EPYC).", "LDA relaxation, 2 runs (24 atoms, spin-polarised): 59 s (48 k-points, 8 steps) and 2.0 min (140 k-points, 10 steps) on 16 vCPUs (AMD EPYC).", "LDA single point with band energies, 2 runs (24 atoms, 432 k-points, spin-polarised): 54 s (bands at 31 k-points) and 89 s (bands at 241 k-points) on 16 vCPUs (AMD EPYC).", "Together these used 9.6 vCPU-hours."]}}